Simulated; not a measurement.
{"formula": "Cd2SnAs4", "space_group": "Pnma", "property": "electric field gradients and quadrupole couplings", "method": {"name": "r²SCAN+rVV10", "program": "dft", "known_error": "In our tests on 74 crystals, 83 quadrupole couplings of various elements lay typically 10% from the measured ones, and within 25% four times in five, though small ones can be far off."}, "notes": ["The gradients are for atoms at rest. Vzz is the tensor's principal value of largest size. A coupling is the size of eQVzz/h, for the isotope's tabulated quadrupole moment Q (Stone, IAEA, INDC(NDS)-0833, 2021). A site's number counts its element's sites in the structure's order.", "Spin–orbit coupling is left out, which can move the gradients at and beside Sn. In our tests it moved some heavy elements' by next to nothing, and Bi's in Bi₂Se₃ by over half."], "caution": "The crystal's structure or ground state is in some doubt; see the notes after the results.", "values": {"sites": {"Cd": {"Vzz_1e21_V_per_m2": 8.37, "asymmetry": 0.33}, "Sn": {"Vzz_1e21_V_per_m2": -2.61, "asymmetry": 0.18}, "As1": {"Vzz_1e21_V_per_m2": 12.6, "asymmetry": 0.47, "Vzz_axis": "towards a neighbouring Sn", "isotope": "75As", "quadrupole_coupling_size_MHz": 94.9, "highest_NQR_line_MHz": 49.2}, "As2": {"Vzz_1e21_V_per_m2": -13.5, "asymmetry": 0.56, "Vzz_axis": "at 73° to its shortest bond (to As)", "isotope": "75As", "quadrupole_coupling_size_MHz": 101, "highest_NQR_line_MHz": 53.2}, "As3": {"Vzz_1e21_V_per_m2": -15.4, "asymmetry": 0.75, "Vzz_axis": "at 88° to its shortest bond (to As)", "isotope": "75As", "quadrupole_coupling_size_MHz": 116, "highest_NQR_line_MHz": 63.0}}}, "structure": {"cell": {"a": 7.297, "b": 7.704, "c": 12.842}, "sites": [["Cd", "8d", 0.086, 0.0305, 0.1279], ["Sn", "4c", 0.4211, 0.25, 0.9152], ["As", "4c", 0.0731, 0.25, 0.961], ["As", "4c", 0.1136, 0.25, 0.4092], ["As", "8d", 0.0575, 0.523, 0.681]], "relaxed_in": "r²SCAN+rVV10", "starting_structure": "a guess, made by putting other elements into another crystal's structure, and relaxing or resizing it with learned potentials"}, "ground_state": {"method": "r²SCAN+rVV10", "program": "dft", "energy_above_hull_meV_per_atom": 15, "magnetic_order": "none"}, "notes_on_the_results": {"notes": ["By Löwdin's projections, As1's p orbital along the axis of Vzz holds 1.20 electrons, and the two across it 1.55 each on average; As2's p orbital along the axis of Vzz holds 1.32 electrons, and the two across it 1.00 each on average; As3's p orbital along the axis of Vzz holds 1.56 electrons, and the two across it 1.14 each on average. These counts move charge from anions to cations, so they compare only between sites with like neighbours, and to about 0.03 electron. In our tests such counts followed large changes of a gradient, but not always those of about 10%.", "The remaining notes are on the crystal's structure and ground state.", "In r²SCAN+rVV10, a gap as narrow as this crystal's is often half the real one, or less."]}, "run_times": {"this_property": ["r²SCAN+rVV10 single point with electric field gradients (28 atoms, 75 k-points): 27 s on 16 vCPUs (AMD EPYC).", "r²SCAN+rVV10 single point (28 atoms, 75 k-points): 45 s on 16 vCPUs (AMD EPYC).", "Together these used 19 vCPU-minutes."]}}